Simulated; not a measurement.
{"formula": "Sr2CaPd4As3", "space_group": "P-4m2", "property": "Bader charges", "method": {"name": "r²SCAN, with Bader's analysis of the density", "program": "our DFT code", "known_error": "In our tests on over 100 crystals, our DFT code's and VASP's mean charges of an element differed by 0.01 e in the median, and by about 0.3 e at most, in perchlorates, where our DFT code's match a calculation with all the electrons."}, "notes": ["Sites are numbered by element in the order of the structure's list, and are given only where an element's atoms differ by 0.05 e or more.", "A Bader charge is not an oxidation state: in a salt it's usually smaller, and in an alloy it also counts how the atoms share the space.", "Our own script averages the atoms' charges, and gives any maximum of the density on a bond between two like atoms of a non-metal or metalloid to those atoms.", "Electrons between the atoms, as in an electride, count as an atom's unless the density has a maximum there."], "values": {"mean_charges_e": {"Sr": 1.41, "Ca": 1.33, "Pd": -0.55, "As": -0.65}, "charges_of_unlike_sites_e": {"Pd1": -0.31, "Pd2": -0.3, "Pd3": -0.79, "As1": -1.05, "As2": -0.45}, "mean_basin_volumes_Å3": {"Sr": 18.7, "Ca": 13.2, "Pd": 22.4, "As": 23.5}}, "structure": {"cell": {"a": 4.318, "c": 11.304}, "sites": [["Sr", "2g", 0, 0.5, 0.2737], ["Ca", "1a", 0, 0, 0], ["Pd", "1c", 0.5, 0.5, 0.5], ["Pd", "1d", 0, 0, 0.5], ["Pd", "2g", 0, 0.5, 0.8418], ["As", "1b", 0.5, 0.5, 0], ["As", "2g", 0, 0.5, 0.6241]], "relaxed_in": "r²SCAN", "starting_structure": "a calculated one from the Alexandria database"}, "ground_state": {"method": "r²SCAN", "program": "our DFT code", "energy_above_hull_meV_per_atom": 108, "magnetic_order": "none"}, "run_times": {"this_property": ["Our DFT code, r²SCAN single point with Bader charges (10 atoms, 384 k-points): 45 s on 4 vCPUs (Intel Xeon)."]}}